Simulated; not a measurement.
{"formula": "La6MgAl5", "space_group": "Cmmm", "property": "plasma frequency and Fermi velocity", "method": {"name": "r²SCAN", "program": "The DFT code and BoltzTraP2 26.3.1", "known_error": "In our tests on 28 metals, its plasma frequencies missed the measured ones by 13% in the median and were mostly too high, most of all in the magnets Fe and FeSn, at 1.7 and 2.6 times the measured."}, "notes": ["BoltzTraP2 interpolated the bands from 726 irreducible k-points. The sums over the Fermi surface are at 300 K, without spin–orbit coupling. The plasma frequency is Drude's, unscreened. All electrons are taken to have one mean free path λ, which isn't calculated. Correlations that make electrons heavier are left out."], "structure": {"cell": {"a": 5.432, "b": 16.327, "c": 7.655}, "sites": [["La", "4k", 0, 0, 0.2579], ["La", "8n", 0, 0.3294, 0.2511], ["Mg", "2b", 0.5, 0, 0], ["Al", "2c", 0.5, 0, 0.5], ["Al", "4i", 0, 0.159, 0], ["Al", "4j", 0, 0.1655, 0.5]], "relaxed_in": "r²SCAN", "starting_structure": "a calculated one from the Alexandria database"}, "values": {"plasma_frequency_eV": 2.45, "rms_fermi_velocity_1e5_m_per_s": 3.6, "resistivity_times_mean_free_path_1e-16_ohm_m2": 33.1, "lowest_plasma_frequency_eV": 2.31, "highest_plasma_frequency_eV": 2.58, "resistivity_times_mean_free_path_along_best_axis_1e-16_ohm_m2": 31.4, "resistivity_times_mean_free_path_along_worst_axis_1e-16_ohm_m2": 34.1}, "ground_state": {"method": "r²SCAN", "program": "dft", "energy_above_hull_meV_per_atom": 65, "magnetic_order": "none"}, "notes_on_the_results": {"notes": ["The plasma frequency is 2.58 eV along b, 2.43 along c and 2.31 along a, with a root mean square of 2.45. On their own k-mesh, these sums have 0.50 states per eV and atom at the Fermi level.", "The resistivity times λ is 31.4 × 10⁻¹⁶ Ω m² along b, 33.9 along c and 34.1 along a, with a harmonic mean of 33.1."]}, "run_times": {"this_property": ["r²SCAN single point with band energies, 7 runs (12 atoms, 144 k-points): from 10 s (bands at 50 k-points) to 29 s (bands at 726 k-points) on 16 vCPUs (AMD EPYC), summing to 2.4 min.", "BoltzTraP2, band interpolation and Boltzmann transport, 4 runs (12 atoms, 7 bands): from 2 s (50 irreducible k-points) to 6 s (726 irreducible k-points) on 4 vCPUs, summing to 14 s.", "Together these used 39 vCPU-minutes."]}}